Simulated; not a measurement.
{"series": "Wet etching by HF, with 3 further water molecules: M–H with three M′H₃ groups", "what_changes": "the elements M and M′", "about": "These values are gathered from the members' own records, and the series may have further members that aren't given here. A pair of members is compared in the methods that have both. The methods disagree on it if two put it in opposite orders, each by more than any stated margin, and it's otherwise too close to tell if one is within that margin. Signs are counted likewise. A percentage is null where the mean size is within the margin. Agreement between methods doesn't show that they're right.", "quantities": [{"quantity": "the free-energy barrier at 25 °C, in kJ/mol, as the largest rise from the separate reactants, their complex or an intermediate", "methods_and_checks": ["Each cluster is a free molecule, whose name gives the bond that breaks after a dash, or as atoms 1 and 2 of its SMILES, and one step's rate isn't a film's etch rate. The functionals' values are def2-TZVPD single points by PySCF 2.15.1, in SMD water unless another continuum is named, on B3LYP-D4's structures, which a learned potential proposed, and with B3LYP-D4's vibrations. Any CCSD(T) is Psi4 1.11's DLPNO, with MP2's correction to the basis limit and ωB97M-V's solvation. The separate reactants are the cluster alone, and the etchant with its waters, each at 1 mol/L but for water, which is pure. Every method's barrier is along the path whose top is the lowest found by ωB97M-V, though it may start from a minimum beside that path, and every method's highest free energy is on that same path, which needn't be the lowest by the other methods. These calculations missed their check against measurements. ωB97M-V's barriers are 13 kJ/mol (17%) off on average for molecules in water, and order 49 of 53 clearly different pairs rightly, but its differences are about as far off as the measured ones are large. Against films' etch rates it's 27 kJ/mol (30%) off for Si, Ge and their compounds, and 44 (54%) too low for metals' oxides. It orders only 24 of 35 clear pairs of films rightly, and wrongly makes nitride faster than silica in dilute HF, and Ge slower than Si in H₂O₂."], "members": [{"member": "Si(SiH₃)₃–H", "note": "Direct.", "ωB97M-V": 106.3, "PBE0-D3(BJ)": 106.4, "r²SCAN-D4": 97.0, "LC-ωPBE-D3(BJ)": 109.7, "CCSD(T)": 124.8, "ωB97M-V in C-PCM": 117.1}, {"member": "Si(GeH₃)₃–H", "note": "Associative.", "ωB97M-V": 87.1, "PBE0-D3(BJ)": 84.9, "r²SCAN-D4": 81.5, "LC-ωPBE-D3(BJ)": 92.5, "ωB97M-V in C-PCM": 104.1}, {"member": "Ge(SiH₃)₃–H", "note": "Direct.", "ωB97M-V": 149.2, "PBE0-D3(BJ)": 146.0, "r²SCAN-D4": 134.9, "LC-ωPBE-D3(BJ)": 151.3, "CCSD(T)": 168.4, "ωB97M-V in C-PCM": 166.5}, {"member": "Ge(GeH₃)₃–H", "note": "Direct.", "ωB97M-V": 148.5, "PBE0-D3(BJ)": 144.3, "r²SCAN-D4": 134.0, "LC-ωPBE-D3(BJ)": 150.2, "ωB97M-V in C-PCM": 172.9}], "agreement": {"margin": 4.0, "all methods": {"on_each_member's_sign": {"agree": 4, "disagree": 0}, "on_each_pair's_order": {"agree": 5, "disagree": 0, "too_close_to_tell": 1}}, "PBE0-D3(BJ) against ωB97M-V": {"on_each_member's_sign": {"agree": 4, "disagree": 0}, "on_each_pair's_order": {"agree": 5, "disagree": 0, "too_close_to_tell": 1}, "mean_difference": -2.37, "mean_absolute_difference_as_percent_of_the_mean_size": 2.0, "mean_absolute_difference_in_changes_between_members_as_percent_of_their_mean_size": 6.1}, "r²SCAN-D4 against ωB97M-V": {"on_each_member's_sign": {"agree": 4, "disagree": 0}, "on_each_pair's_order": {"agree": 5, "disagree": 0, "too_close_to_tell": 1}, "mean_difference": -10.9, "mean_absolute_difference_as_percent_of_the_mean_size": 8.9, "mean_absolute_difference_in_changes_between_members_as_percent_of_their_mean_size": 13.9}, "LC-ωPBE-D3(BJ) against ωB97M-V": {"on_each_member's_sign": {"agree": 4, "disagree": 0}, "on_each_pair's_order": {"agree": 5, "disagree": 0, "too_close_to_tell": 1}, "mean_difference": 3.15, "mean_absolute_difference_as_percent_of_the_mean_size": 2.6, "mean_absolute_difference_in_changes_between_members_as_percent_of_their_mean_size": 5.4}, "ωB97M-V in C-PCM against ωB97M-V": {"on_each_member's_sign": {"agree": 4, "disagree": 0}, "on_each_pair's_order": {"agree": 5, "disagree": 0, "too_close_to_tell": 1}, "mean_difference": 17.4, "mean_absolute_difference_as_percent_of_the_mean_size": 14.2, "mean_absolute_difference_in_changes_between_members_as_percent_of_their_mean_size": 18.0}, "CCSD(T) against ωB97M-V": {"on_each_member's_sign": {"agree": 2, "disagree": 0}, "on_each_pair's_order": {"agree": 1, "disagree": 0}, "mean_difference": 18.9, "mean_absolute_difference_as_percent_of_the_mean_size": 14.8, "mean_absolute_difference_in_changes_between_members_as_percent_of_their_mean_size": 1.6}}}, {"quantity": "the path's highest free energy above the separate reactants at 25 °C, in kJ/mol", "methods_and_checks": ["Each cluster is a free molecule, whose name gives the bond that breaks after a dash, or as atoms 1 and 2 of its SMILES, and one step's rate isn't a film's etch rate. The functionals' values are def2-TZVPD single points by PySCF 2.15.1, in SMD water unless another continuum is named, on B3LYP-D4's structures, which a learned potential proposed, and with B3LYP-D4's vibrations. Any CCSD(T) is Psi4 1.11's DLPNO, with MP2's correction to the basis limit and ωB97M-V's solvation. The separate reactants are the cluster alone, and the etchant with its waters, each at 1 mol/L but for water, which is pure. Every method's barrier is along the path whose top is the lowest found by ωB97M-V, though it may start from a minimum beside that path, and every method's highest free energy is on that same path, which needn't be the lowest by the other methods. These calculations missed their check against measurements. ωB97M-V's barriers are 13 kJ/mol (17%) off on average for molecules in water, and order 49 of 53 clearly different pairs rightly, but its differences are about as far off as the measured ones are large. Against films' etch rates it's 27 kJ/mol (30%) off for Si, Ge and their compounds, and 44 (54%) too low for metals' oxides. It orders only 24 of 35 clear pairs of films rightly, and wrongly makes nitride faster than silica in dilute HF, and Ge slower than Si in H₂O₂."], "members": [{"member": "Si(SiH₃)₃–H", "ωB97M-V": 106.3, "PBE0-D3(BJ)": 106.4, "r²SCAN-D4": 97.0, "LC-ωPBE-D3(BJ)": 109.7, "CCSD(T)": 124.8, "ωB97M-V in C-PCM": 117.1}, {"member": "Si(GeH₃)₃–H", "ωB97M-V": 87.1, "PBE0-D3(BJ)": 84.9, "r²SCAN-D4": 81.5, "LC-ωPBE-D3(BJ)": 92.5, "ωB97M-V in C-PCM": 104.1}, {"member": "Ge(SiH₃)₃–H", "ωB97M-V": 149.2, "PBE0-D3(BJ)": 146.0, "r²SCAN-D4": 134.9, "LC-ωPBE-D3(BJ)": 151.3, "CCSD(T)": 168.4, "ωB97M-V in C-PCM": 166.5}, {"member": "Ge(GeH₃)₃–H", "ωB97M-V": 148.5, "PBE0-D3(BJ)": 144.3, "r²SCAN-D4": 134.0, "LC-ωPBE-D3(BJ)": 150.2, "ωB97M-V in C-PCM": 172.9}], "agreement": {"margin": 4.0, "all methods": {"on_each_member's_sign": {"agree": 4, "disagree": 0}, "on_each_pair's_order": {"agree": 5, "disagree": 0, "too_close_to_tell": 1}}, "PBE0-D3(BJ) against ωB97M-V": {"on_each_member's_sign": {"agree": 4, "disagree": 0}, "on_each_pair's_order": {"agree": 5, "disagree": 0, "too_close_to_tell": 1}, "mean_difference": -2.37, "mean_absolute_difference_as_percent_of_the_mean_size": 2.0, "mean_absolute_difference_in_changes_between_members_as_percent_of_their_mean_size": 6.1}, "r²SCAN-D4 against ωB97M-V": {"on_each_member's_sign": {"agree": 4, "disagree": 0}, "on_each_pair's_order": {"agree": 5, "disagree": 0, "too_close_to_tell": 1}, "mean_difference": -10.9, "mean_absolute_difference_as_percent_of_the_mean_size": 8.9, "mean_absolute_difference_in_changes_between_members_as_percent_of_their_mean_size": 13.9}, "LC-ωPBE-D3(BJ) against ωB97M-V": {"on_each_member's_sign": {"agree": 4, "disagree": 0}, "on_each_pair's_order": {"agree": 5, "disagree": 0, "too_close_to_tell": 1}, "mean_difference": 3.15, "mean_absolute_difference_as_percent_of_the_mean_size": 2.6, "mean_absolute_difference_in_changes_between_members_as_percent_of_their_mean_size": 5.4}, "ωB97M-V in C-PCM against ωB97M-V": {"on_each_member's_sign": {"agree": 4, "disagree": 0}, "on_each_pair's_order": {"agree": 5, "disagree": 0, "too_close_to_tell": 1}, "mean_difference": 17.4, "mean_absolute_difference_as_percent_of_the_mean_size": 14.2, "mean_absolute_difference_in_changes_between_members_as_percent_of_their_mean_size": 18.0}, "CCSD(T) against ωB97M-V": {"on_each_member's_sign": {"agree": 2, "disagree": 0}, "on_each_pair's_order": {"agree": 1, "disagree": 0}, "mean_difference": 18.9, "mean_absolute_difference_as_percent_of_the_mean_size": 14.8, "mean_absolute_difference_in_changes_between_members_as_percent_of_their_mean_size": 1.6}}}, {"quantity": "the free energy of the whole reaction with the neutral reagent, between separate molecules with no explicit water at 25 °C, in kJ/mol", "methods_and_checks": ["Each cluster is a free molecule, whose name gives the bond that breaks after a dash, or as atoms 1 and 2 of its SMILES, and one step's rate isn't a film's etch rate. The functionals' values are def2-TZVPD single points by PySCF 2.15.1, in SMD water unless another continuum is named, on B3LYP-D4's structures, which a learned potential proposed, and with B3LYP-D4's vibrations. Any CCSD(T) is Psi4 1.11's DLPNO, with MP2's correction to the basis limit and ωB97M-V's solvation. The separate reactants are the cluster alone, and the etchant with its waters, each at 1 mol/L but for water, which is pure.", "Against eight measured equilibria, ωB97M-V's net reactions are 28 kJ/mol (109%) too favourable for the four in which HF replaces a borate's OH, and 6 (47%) off on average for the rest.", "Against the NBS tables (Wagman et al., J. Phys. Chem. Ref. Data 11, Suppl. 2, 1982), ωB97M-V in SMD hydrates a lone HF 14 kJ/mol (43%) too weakly, and a water 4 kJ/mol (16%) too strongly, which by itself makes the side with HF too high."], "members": [{"member": "Si(SiH₃)₃–H", "ωB97M-V": -65.8, "PBE0-D3(BJ)": -56.1, "r²SCAN-D4": -70.6, "LC-ωPBE-D3(BJ)": -60.0, "CCSD(T)": -62.2, "ωB97M-V in C-PCM": -70.2}, {"member": "Si(GeH₃)₃–H", "ωB97M-V": -71.2, "PBE0-D3(BJ)": -61.1, "r²SCAN-D4": -76.3, "LC-ωPBE-D3(BJ)": -65.2, "CCSD(T)": -68.4, "ωB97M-V in C-PCM": -73.5}, {"member": "Ge(SiH₃)₃–H", "ωB97M-V": -15.0, "PBE0-D3(BJ)": -6.5, "r²SCAN-D4": -20.0, "LC-ωPBE-D3(BJ)": -8.9, "CCSD(T)": -5.6, "ωB97M-V in C-PCM": -17.6}, {"member": "Ge(GeH₃)₃–H", "ωB97M-V": -24.2, "PBE0-D3(BJ)": -15.7, "r²SCAN-D4": -29.7, "LC-ωPBE-D3(BJ)": -18.0, "CCSD(T)": -15.6, "ωB97M-V in C-PCM": -21.1}], "agreement": {"margin": 4.0, "all methods": {"on_each_member's_sign": {"agree": 4, "disagree": 0}, "on_each_pair's_order": {"agree": 4, "disagree": 0, "too_close_to_tell": 2}}, "PBE0-D3(BJ) against ωB97M-V": {"on_each_member's_sign": {"agree": 4, "disagree": 0}, "on_each_pair's_order": {"agree": 6, "disagree": 0}, "mean_difference": 9.2, "mean_absolute_difference_as_percent_of_the_mean_size": 20.9, "mean_absolute_difference_in_changes_between_members_as_percent_of_their_mean_size": 2.9}, "r²SCAN-D4 against ωB97M-V": {"on_each_member's_sign": {"agree": 4, "disagree": 0}, "on_each_pair's_order": {"agree": 6, "disagree": 0}, "mean_difference": -5.1, "mean_absolute_difference_as_percent_of_the_mean_size": 11.6, "mean_absolute_difference_in_changes_between_members_as_percent_of_their_mean_size": 1.0}, "LC-ωPBE-D3(BJ) against ωB97M-V": {"on_each_member's_sign": {"agree": 4, "disagree": 0}, "on_each_pair's_order": {"agree": 6, "disagree": 0}, "mean_difference": 6.02, "mean_absolute_difference_as_percent_of_the_mean_size": 13.7, "mean_absolute_difference_in_changes_between_members_as_percent_of_their_mean_size": 0.6}, "CCSD(T) against ωB97M-V": {"on_each_member's_sign": {"agree": 4, "disagree": 0}, "on_each_pair's_order": {"agree": 6, "disagree": 0}, "mean_difference": 6.1, "mean_absolute_difference_as_percent_of_the_mean_size": 13.8, "mean_absolute_difference_in_changes_between_members_as_percent_of_their_mean_size": 11.8}, "ωB97M-V in C-PCM against ωB97M-V": {"on_each_member's_sign": {"agree": 4, "disagree": 0}, "on_each_pair's_order": {"agree": 4, "disagree": 0, "too_close_to_tell": 2}, "mean_difference": -1.55, "mean_absolute_difference_as_percent_of_the_mean_size": 7.0, "mean_absolute_difference_in_changes_between_members_as_percent_of_their_mean_size": 10.8}}}]}